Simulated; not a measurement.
{"formula": "KSb", "space_group": "P2_1/c", "property": "relaxed structure and ground state", "method": {"name": "r²SCAN", "program": "VASP 6.6.1", "in_general": "The crystal is relaxed with density functional theory in VASP, a plane-wave PAW code, using r²SCAN, a meta-GGA functional, with spin. DFT starts from a learned potential's guess (PET-MAD or PET-OMat) where that lies near the starting structure, and from the starting structure too where the guess goes far. A few collinear magnetic orders are tried wherever a moment survives, and the relaxation keeps the starting symmetry unless such an order lowers it. All this is at 0 K, for perfectly ordered crystals, without zero-point energy, spin–orbit coupling, a Hubbard U or long-range dispersion forces. VASP gives the energies, forces and stresses, and our own optimiser moves the atoms and the cell, with the stress corrected for the finite cutoff."}, "values": {"volume_Å3_per_atom": 38.45, "density_g_per_cm3": 3.47, "formation_energy_eV_per_atom": -0.584, "cohesive_energy_eV_per_atom": 2.28, "band_gap_eV": 0.94, "least_direct_gap_eV": 0.95, "magnetic_order": "none"}, "structure": {"cell": {"a": 7.222, "b": 6.984, "c": 13.462, "beta": 115.05}, "sites": [["K", "4e", 0.22, 0.1005, 0.3307], ["K", "4e", 0.2421, 0.6667, 0.5334], ["Sb", "4e", 0.3204, 0.1664, 0.623], ["Sb", "4e", 0.3216, 0.6005, 0.2866]], "relaxed_in": "r²SCAN", "starting_structure": "a measured one from the Crystallography Open Database", "before_relaxation": {"space_group": "P2_1/c", "cell": {"a": 7.156, "b": 6.917, "c": 13.355, "beta": 115.17}, "sites": [["K", "4e", 0.2189, 0.101, 0.3318], ["K", "4e", 0.2395, 0.6668, 0.5317], ["Sb", "4e", 0.3191, 0.1662, 0.6231], ["Sb", "4e", 0.3222, 0.6009, 0.2865]]}}, "measured": ["Measured at an unlisted temperature: a = 7.156 Å, b = 6.917 Å, c = 13.355 Å and β = 115.17° (Zeitschrift für Kristallographie 155, 307, 1981; COD 8103558). The relaxed volume is 2.8% larger. In the measured cell, the relaxed fractional coordinates put every atom within 0.03 Å of its measured place."], "notes_on_the_results": {"notes": ["Relaxed KSb: space group P2_1/c, 16 atoms in the primitive cell, 38.45 Å³ per atom, 3.47 g/cm³", "Neighbours: K1 has 6 Sb at 3.55 to 3.71 Å and 2 K at 3.88 and 4.03 Å [1 more Sb at 4.23 Å]. K2 has 6 Sb at 3.58 to 3.88 Å and 3 K (1 at 3.88, 1 at 3.97 and 1 at 4.03 Å) [1 more Sb at 4.36 Å]. Sb1 has 2 Sb at 2.86 and 2.88 Å (109° apart) and 6 K at 3.57 to 3.88 Å [1 more K at 4.36 Å]. Sb2 has 2 Sb at 2.86 and 2.88 Å (114° apart) and 6 K at 3.55 to 3.67 Å [1 more K at 4.23 Å].", "Formation energy: −0.584 eV per atom, from bcc K (space group Im-3m) and rhombohedral Sb (space group R-3m).", "Magnetism: no moments survive from a start with parallel spins.", "Band gap (r²SCAN): 0.94 eV, indirect, from a point near k = (0.09, 0, 0.22) to a point near k = (0.23, 0, −0.01). At their nearest, the two edges' k-points lie 0.13 Å⁻¹ apart. The least direct gap is 0.95 eV, at a point near k = (0.23, 0, −0.01). Here k is in the reciprocal axes of the conventional cell."]}, "run_times": {"this_calculation": ["VASP, r²SCAN single point (16 atoms, 12 k-points, spin-polarised, light settings): 9.4 min on 4 vCPUs (AMD EPYC).", "The learned potential PET-OMat, finite-difference Hessian to precondition DFT's relaxation, 2 runs (16 atoms): 11 to 12 s each on 4 vCPUs (AMD EPYC).", "VASP, r²SCAN relaxation, 2 runs (16 atoms): 8.7 min (12 k-points, 6 steps) and 23 min (36 k-points, 5 steps) on 16 vCPUs (AMD EPYC).", "VASP, r²SCAN single point with band energies (16 atoms, 18 k-points, bands at 118 k-points): 35 min on 16 vCPUs (AMD EPYC).", "Together these used 18 vCPU-hours."]}}